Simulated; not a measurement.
{"formula": "FeHCl4", "space_group": "P2_1/m", "property": "band gap", "method": {"name": "HSE06, without phonons or spin–orbit coupling", "program": "dft", "known_error": "In our tests on 44 magnetic insulators of 3d metals, HSE06 missed the measured gap, mostly an edge of absorption, by 0.7 eV on average, and was usually too wide."}, "notes": ["Whether the gap is direct is judged in the zone of the magnetic cell, which is twice as large as the crystal's primitive cell and folds its bands.", "Excitations within a partly filled d shell can absorb light far below this gap.", "The remaining notes are on the crystal's structure and ground state.", "r²SCAN+U+rVV10 can choose the wrong magnetic order, or give one to a crystal that really has none."], "caution": "The crystal's structure or ground state is in some doubt; see the notes after the results.", "structure": {"cell": {"a": 3.697, "b": 9.493, "c": 8.747, "beta": 100.32}, "sites": [["Fe", "2e", -0.0268, 0.25, 0.4329], ["H", "2e", 0.0151, 0.25, 1.043], ["Cl", "2e", 0.2564, 0.25, 0.9536], ["Cl", "2e", 0.5411, 0.25, 0.5927], ["Cl", "4f", -0.0843, 0.064, 0.2911]], "relaxed_in": "r²SCAN+U+rVV10 (U = 2.5 eV on Fe)", "starting_structure": "a calculated one from the Alexandria database"}, "values": {"band_gap_eV": 3.27, "gap_type": "indirect, but nearly direct", "least_direct_gap_eV": 3.29, "sizes_of_the_largest_moments_within_atomic_spheres_μB": {"Fe": 3.87, "Cl": 0.2}}, "ground_state": {"method": "r²SCAN+U+rVV10", "program": "dft", "energy_above_hull_meV_per_atom": 83, "band_gap_eV": 2.41, "magnetic_order": "antiferromagnetic"}, "notes_on_the_results": {"notes": ["The remaining notes are on the crystal's structure and ground state.", "The crystal's relaxation moved far from the starting structure."]}, "run_times": {"this_property": ["HSE06 single point with band energies (24 atoms, 12 k-points, bands at 10 k-points, spin-polarised): 41 s on 16 vCPUs (AMD EPYC)."]}}